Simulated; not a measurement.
{"formula": "ScPd4Au", "space_group": "Cmmm", "property": "plasma frequency and Fermi velocity", "method": {"name": "r²SCAN", "program": "The DFT code and BoltzTraP2 26.3.1", "known_error": "In our tests on 28 metals, its plasma frequencies missed the measured ones by 13% in the median and were mostly too high, most of all in the magnets Fe and FeSn, at 1.7 and 2.6 times the measured."}, "notes": ["BoltzTraP2 interpolated the bands from 342 irreducible k-points. The sums over the Fermi surface are at 300 K, without spin–orbit coupling. The plasma frequency is Drude's, unscreened. All electrons are taken to have one mean free path λ, which isn't calculated. Correlations that make electrons heavier are left out."], "structure": {"cell": {"a": 4.049, "b": 11.578, "c": 4.061}, "sites": [["Sc", "2a", 0, 0, 0], ["Pd", "4i", 0, 0.3354, 0], ["Pd", "4j", 0, 0.168, 0.5], ["Au", "2c", 0.5, 0, 0.5]], "relaxed_in": "r²SCAN", "starting_structure": "a calculated one from the Alexandria database"}, "values": {"plasma_frequency_eV": 4.18, "rms_fermi_velocity_1e5_m_per_s": 6.09, "resistivity_times_mean_free_path_1e-16_ohm_m2": 18.8, "lowest_plasma_frequency_eV": 3.95, "highest_plasma_frequency_eV": 4.33, "resistivity_times_mean_free_path_along_best_axis_1e-16_ohm_m2": 17.1, "resistivity_times_mean_free_path_along_worst_axis_1e-16_ohm_m2": 22.1}, "ground_state": {"method": "r²SCAN", "program": "dft", "energy_above_hull_meV_per_atom": 17, "magnetic_order": "none"}, "notes_on_the_results": {"notes": ["The plasma frequency is 4.33 eV along a, 4.26 along c and 3.95 along b, with a root mean square of 4.18. On their own k-mesh, these sums have 0.29 states per eV and atom at the Fermi level.", "The resistivity times λ is 17.1 × 10⁻¹⁶ Ω m² along c, 17.9 along a and 22.1 along b, with a harmonic mean of 18.8."]}, "run_times": {"this_property": ["r²SCAN single point with band energies, 2 runs (6 atoms, 480 k-points): 18 s (bands at 149 k-points) and 26 s (bands at 320 k-points) on 4 vCPUs (AMD EPYC).", "r²SCAN single point with band energies (6 atoms, 480 k-points, bands at 342 k-points): 7 s on 16 vCPUs (AMD EPYC).", "BoltzTraP2, band interpolation and Boltzmann transport, 2 runs (6 atoms, 5 bands): 7 s (149 irreducible k-points) and 7 s (342 irreducible k-points) on 4 vCPUs (AMD EPYC).", "Together these used 5.7 vCPU-minutes."]}}